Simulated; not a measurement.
{"material": "amorphous Zr₀.₉Si₀.₁O₁.₂₂N₀.₅₂ on 4H-SiC", "family": "amorphous insulators on GaN and silicon carbide", "design": {"channel": "4H-SiC", "host": "Zr", "guest": "Si", "share": 0.1, "nitrogen": 0.3}, "what": "one periodic stack of amorphous Zr₀.₉Si₀.₁O₁.₂₂N₀.₅₂ and 4H-SiC(0001), with two interfaces", "formula": "Zr32C120H24N22O51Si124", "method": "Quenched from the melt with the learned potential PET-MAD, and partly relaxed in r²SCAN with the channel's inner planes held. The barriers use this stack's line-up, HSE06 edges for the channel, and dielectric-dependent PBE0 edges for the vibrating glass. The channel is two mirrored halves, whose backs are capped with hydrogen and face each other across a gap.", "check_against_measurements": {"summary": "Barriers for holes were compared with 18 photoemission values from three groups, mostly of simple oxides on GaN. A change of insulator within one group's values was 0.63 eV off, against 1.03 eV for predicting no change, but among the metal oxides alone it was hardly better than predicting no change. Barriers for electrons failed the same check (1.6 eV off, no better than no change), and oxynitrides, the interface's own dipole and the other properties are unchecked.", "properties": {"barrier for holes": {"bar": "missed, with an error in a change of 0.63 eV, where 0.5 was allowed and predicting no change gives 1.03", "least_change_taken_as_resolved": "0.65 eV"}}, "failed": {"barrier for electrons": "an error in a change of 1.63 eV, against a bar of 0.50 and 1.60 for predicting no change"}}, "known_limit": "Against 12 measured cases on GaN and SiC, ten of this method's conduction edges were within about 0.8 eV, as often high as low. MgO's was about 3 eV too low, and that of an oxide of Al and Ti 1.5 eV too high. So a change in the barrier for electrons between insulators was no better than predicting none.", "caveats": ["By our own rule, a cell is partly crystallised if its cations' strongest Bragg peak is over half a perfect crystal's. Glassy ones have 0.15 to 0.4 of it, and some lie between.", "The hybrid's gaps of these glasses can miss those of real films by about 2 eV either way. Silica's is 9.9 eV against a measured 8.9 (Afanas'ev and Stesmans, 2000), and MgO's barriers on GaN are 2.3 eV for holes and 0.1 for electrons, against a measured 1.2 and 2.8 (Supardan and colleagues, 2019)."], "quench_ps": 13.8, "partly_crystallised": false, "strongest_bragg_peak_of_the_cations": 0.309, "barriers_ev": {"electrons": 0.059, "holes": 0.862}, "r2scan_gap_at_one_k_point_ev": 1.658, "largest_force_left_ev_angstrom": 0.085, "structure_from_learned_potential": {"lattice_angstrom": [[9.228, 5.328, 0.0], [-9.228, 5.328, 0.0], [0.0, 0.0, 43.841]], "sites_fractional": [["Si", 0.0009, 0.5016, 0.6275], ["Si", 0.1687, 0.8345, 0.6259], ["Si", 0.9961, 0.9996, 0.623], ["Si", 0.1633, 0.3276, 0.6264], ["Si", 0.3301, 0.667, 0.6243], ["Si", 0.3302, 0.1614, 0.6256], ["Si", 0.4991, 0.5006, 0.6264], ["Si", 0.6627, 0.8333, 0.6255], ["Si", 0.5013, 0.0021, 0.6262], ["Si", 0.6704, 0.3384, 0.624], ["Si", 0.8337, 0.6669, 0.628], ["Si", 0.8332, 0.1691, 0.6243], ["C", 0.1646, 0.6674, 0.6108], ["C", 0.3337, 0.9992, 0.6107], ["C", 0.1663, 0.1645, 0.6102], ["C", 0.3315, 0.4981, 0.6116], ["C", 0.498, 0.8344, 0.6105], ["C", 0.4978, 0.3326, 0.612], ["C", 0.6665, 0.6661, 0.6116], ["C", 0.8297, 0.0001, 0.6101], ["C", 0.6661, 0.1689, 0.6104], ["C", 0.8362, 0.504, 0.611], ["C", 0.9997, 0.8326, 0.6115], ["C", 0.0008, 0.3356, 0.611], ["Si", 0.1659, 0.6667, 0.568], ["Si", 0.3332, 0.9996, 0.5679], ["Si", 0.1669, 0.1664, 0.5676], ["Si", 0.3331, 0.4996, 0.5683], ["Si", 0.4995, 0.8336, 0.5678], ["Si", 0.4993, 0.3333, 0.5682], ["Si", 0.6667, 0.6663, 0.5684], ["Si", 0.8325, 0.0003, 0.5674], ["Si", 0.6671, 0.1669, 0.5676], ["Si", 0.8344, 0.5013, 0.5682], ["Si", 0.9997, 0.8324, 0.5681], ["Si", 0.9999, 0.3338, 0.5681], ["C", 0.1667, 0.5, 0.5534], ["C", 0.3333, 0.8333, 0.5534], ["C", 0.1667, 1.0, 0.5534], ["C", 0.3333, 0.3333, 0.5534], ["C", 0.5, 0.6667, 0.5534], ["C", 0.5, 0.1667, 0.5534], ["C", 0.6667, 0.5, 0.5534], ["C", 0.8333, 0.8333, 0.5534], ["C", 0.6667, 1.0, 0.5534], ["C", 0.8333, 0.3333, 0.5534], ["C", 0.0, 0.6667, 0.5534], ["C", 0.0, 0.1667, 0.5534], ["Si", 0.1667, 0.5, 0.5102], ["Si", 0.3333, 0.8333, 0.5102], ["Si", 0.1667, 1.0, 0.5102], ["Si", 0.3333, 0.3333, 0.5102], ["Si", 0.5, 0.6667, 0.5102], ["Si", 0.5, 0.1667, 0.5102], ["Si", 0.6667, 0.5, 0.5102], ["Si", 0.8333, 0.8333, 0.5102], ["Si", 0.6667, 1.0, 0.5102], ["Si", 0.8333, 0.3333, 0.5102], ["Si", 0.0, 0.6667, 0.5102], ["Si", 0.0, 0.1667, 0.5102], ["C", 0.1667, 0.6667, 0.4958], ["C", 0.3333, 0.0, 0.4958], ["C", 0.1667, 0.1667, 0.4958], ["C", 0.3333, 0.5, 0.4958], ["C", 0.5, 0.8333, 0.4958], ["C", 0.5, 0.3333, 0.4958], ["C", 0.6667, 0.6667, 0.4958], ["C", 0.8333, 0.0, 0.4958], ["C", 0.6667, 0.1667, 0.4958], ["C", 0.8333, 0.5, 0.4958], ["C", 0.0, 0.8333, 0.4958], ["C", 0.0, 0.3333, 0.4958], ["Si", 0.1667, 0.6667, 0.4528], ["Si", 0.3333, 0.0, 0.4528], ["Si", 0.1667, 0.1667, 0.4528], ["Si", 0.3333, 0.5, 0.4528], ["Si", 0.5, 0.8333, 0.4528], ["Si", 0.5, 0.3333, 0.4528], ["Si", 0.6667, 0.6667, 0.4528], ["Si", 0.8333, 0.0, 0.4528], ["Si", 0.6667, 0.1667, 0.4528], ["Si", 0.8333, 0.5, 0.4528], ["Si", 0.0, 0.8333, 0.4528], ["Si", 0.0, 0.3333, 0.4528], ["C", 1.0, 0.5, 0.4386], ["C", 0.1667, 0.8333, 0.4386], ["C", 0.0, 0.0, 0.4386], ["C", 0.1667, 0.3333, 0.4386], ["C", 0.3333, 0.6667, 0.4386], ["C", 0.3333, 0.1667, 0.4386], ["C", 0.5, 0.5, 0.4386], ["C", 0.6667, 0.8333, 0.4386], ["C", 0.5, 1.0, 0.4386], ["C", 0.6667, 0.3333, 0.4386], ["C", 0.8333, 0.6667, 0.4386], ["C", 0.8333, 0.1667, 0.4386], ["Si", 1.0, 0.5, 0.3954], ["Si", 0.1667, 0.8333, 0.3954], ["Si", 0.0, 0.0, 0.3954], ["Si", 0.1667, 0.3333, 0.3954], ["Si", 0.3333, 0.6667, 0.3954], ["Si", 0.3333, 0.1667, 0.3954], ["Si", 0.5, 0.5, 0.3954], ["Si", 0.6667, 0.8333, 0.3954], ["Si", 0.5, 1.0, 0.3954], ["Si", 0.6667, 0.3333, 0.3954], ["Si", 0.8333, 0.6667, 0.3954], ["Si", 0.8333, 0.1667, 0.3954], ["C", 0.1667, 0.6667, 0.381], ["C", 0.3333, 0.0, 0.381], ["C", 0.1667, 0.1667, 0.381], ["C", 0.3333, 0.5, 0.381], ["C", 0.5, 0.8333, 0.381], ["C", 0.5, 0.3333, 0.381], ["C", 0.6667, 0.6667, 0.381], ["C", 0.8333, 0.0, 0.381], ["C", 0.6667, 0.1667, 0.381], ["C", 0.8333, 0.5, 0.381], ["C", 0.0, 0.8333, 0.381], ["C", 0.0, 0.3333, 0.381], ["H", 0.1667, 0.6667, 0.3566], ["H", 0.3333, 0.0, 0.3566], ["H", 0.1667, 0.1667, 0.3566], ["H", 0.3333, 0.5, 0.3566], ["H", 0.5, 0.8333, 0.3566], ["H", 0.5, 0.3333, 0.3566], ["H", 0.6667, 0.6667, 0.3566], ["H", 0.8333, 0.0, 0.3566], ["H", 0.6667, 0.1667, 0.3566], ["H", 0.8333, 0.5, 0.3566], ["H", 0.0, 0.8333, 0.3566], ["H", 0.0, 0.3333, 0.3566], ["Si", 0.9985, 0.504, 0.9991], ["Si", 0.1698, 0.8458, 0.9996], ["Si", 0.9989, 0.0046, 0.0002], ["Si", 0.1683, 0.3353, 0.9998], ["Si", 0.3314, 0.6669, 0.9992], ["Si", 0.3317, 0.1702, 0.0018], ["Si", 0.5013, 0.502, 0.0003], ["Si", 0.6624, 0.8317, 0.9996], ["Si", 0.4939, 0.9987, 0.9991], ["Si", 0.6615, 0.3356, 0.0006], ["Si", 0.8368, 0.6711, 0.9997], ["Si", 0.8329, 0.1735, 0.9991], ["C", 0.1654, 0.6712, 0.0129], ["C", 0.335, 0.005, 0.0154], ["C", 0.1641, 0.1682, 0.015], ["C", 0.3332, 0.5018, 0.0143], ["C", 0.498, 0.8342, 0.0137], ["C", 0.4991, 0.336, 0.0155], ["C", 0.6689, 0.6696, 0.0142], ["C", 0.8296, 0.0032, 0.013], ["C", 0.664, 0.1676, 0.0128], ["C", 0.8317, 0.5015, 0.0138], ["C", 0.0001, 0.8382, 0.0144], ["C", 0.0002, 0.3376, 0.0135], ["Si", 0.1664, 0.6672, 0.0567], ["Si", 0.3337, 0.0005, 0.0578], ["Si", 0.1661, 0.1667, 0.0577], ["Si", 0.3332, 0.5002, 0.0573], ["Si", 0.4996, 0.8333, 0.0571], ["Si", 0.5, 0.3339, 0.058], ["Si", 0.6673, 0.6673, 0.0573], ["Si", 0.8325, 0.0006, 0.057], ["Si", 0.666, 0.1665, 0.057], ["Si", 0.8331, 0.5004, 0.0573], ["Si", 0.0001, 0.8343, 0.0574], ["Si", 0.0001, 0.3343, 0.0571], ["C", 0.1667, 0.5, 0.0717], ["C", 0.3333, 0.8333, 0.0717], ["C", 0.1667, 1.0, 0.0717], ["C", 0.3333, 0.3333, 0.0717], ["C", 0.5, 0.6667, 0.0717], ["C", 0.5, 0.1667, 0.0717], ["C", 0.6667, 0.5, 0.0717], ["C", 0.8333, 0.8333, 0.0717], ["C", 0.6667, 1.0, 0.0717], ["C", 0.8333, 0.3333, 0.0717], ["C", 0.0, 0.6667, 0.0717], ["C", 0.0, 0.1667, 0.0717], ["Si", 0.1667, 0.5, 0.1149], ["Si", 0.3333, 0.8333, 0.1149], ["Si", 0.1667, 1.0, 0.1149], ["Si", 0.3333, 0.3333, 0.1149], ["Si", 0.5, 0.6667, 0.1149], ["Si", 0.5, 0.1667, 0.1149], ["Si", 0.6667, 0.5, 0.1149], ["Si", 0.8333, 0.8333, 0.1149], ["Si", 0.6667, 1.0, 0.1149], ["Si", 0.8333, 0.3333, 0.1149], ["Si", 0.0, 0.6667, 0.1149], ["Si", 0.0, 0.1667, 0.1149], ["C", 0.1667, 0.6667, 0.1292], ["C", 0.3333, 0.0, 0.1292], ["C", 0.1667, 0.1667, 0.1292], ["C", 0.3333, 0.5, 0.1292], ["C", 0.5, 0.8333, 0.1292], ["C", 0.5, 0.3333, 0.1292], ["C", 0.6667, 0.6667, 0.1292], ["C", 0.8333, 0.0, 0.1292], ["C", 0.6667, 0.1667, 0.1292], ["C", 0.8333, 0.5, 0.1292], ["C", 0.0, 0.8333, 0.1292], ["C", 0.0, 0.3333, 0.1292], ["Si", 0.1667, 0.6667, 0.1723], ["Si", 0.3333, 0.0, 0.1723], ["Si", 0.1667, 0.1667, 0.1723], ["Si", 0.3333, 0.5, 0.1723], ["Si", 0.5, 0.8333, 0.1723], ["Si", 0.5, 0.3333, 0.1723], ["Si", 0.6667, 0.6667, 0.1723], ["Si", 0.8333, 0.0, 0.1723], ["Si", 0.6667, 0.1667, 0.1723], ["Si", 0.8333, 0.5, 0.1723], ["Si", 0.0, 0.8333, 0.1723], ["Si", 0.0, 0.3333, 0.1723], ["C", 1.0, 0.5, 0.1865], ["C", 0.1667, 0.8333, 0.1865], ["C", 0.0, 0.0, 0.1865], ["C", 0.1667, 0.3333, 0.1865], ["C", 0.3333, 0.6667, 0.1865], ["C", 0.3333, 0.1667, 0.1865], ["C", 0.5, 0.5, 0.1865], ["C", 0.6667, 0.8333, 0.1865], ["C", 0.5, 1.0, 0.1865], ["C", 0.6667, 0.3333, 0.1865], ["C", 0.8333, 0.6667, 0.1865], ["C", 0.8333, 0.1667, 0.1865], ["Si", 1.0, 0.5, 0.2297], ["Si", 0.1667, 0.8333, 0.2297], ["Si", 0.0, 0.0, 0.2297], ["Si", 0.1667, 0.3333, 0.2297], ["Si", 0.3333, 0.6667, 0.2297], ["Si", 0.3333, 0.1667, 0.2297], ["Si", 0.5, 0.5, 0.2297], ["Si", 0.6667, 0.8333, 0.2297], ["Si", 0.5, 1.0, 0.2297], ["Si", 0.6667, 0.3333, 0.2297], ["Si", 0.8333, 0.6667, 0.2297], ["Si", 0.8333, 0.1667, 0.2297], ["C", 0.1667, 0.6667, 0.2441], ["C", 0.3333, 0.0, 0.2441], ["C", 0.1667, 0.1667, 0.2441], ["C", 0.3333, 0.5, 0.2441], ["C", 0.5, 0.8333, 0.2441], ["C", 0.5, 0.3333, 0.2441], ["C", 0.6667, 0.6667, 0.2441], ["C", 0.8333, 0.0, 0.2441], ["C", 0.6667, 0.1667, 0.2441], ["C", 0.8333, 0.5, 0.2441], ["C", 0.0, 0.8333, 0.2441], ["C", 0.0, 0.3333, 0.2441], ["H", 0.1667, 0.6667, 0.2685], ["H", 0.3333, 0.0, 0.2685], ["H", 0.1667, 0.1667, 0.2685], ["H", 0.3333, 0.5, 0.2685], ["H", 0.5, 0.8333, 0.2685], ["H", 0.5, 0.3333, 0.2685], ["H", 0.6667, 0.6667, 0.2685], ["H", 0.8333, 0.0, 0.2685], ["H", 0.6667, 0.1667, 0.2685], ["H", 0.8333, 0.5, 0.2685], ["H", 0.0, 0.8333, 0.2685], ["H", 0.0, 0.3333, 0.2685], ["O", 0.452, 0.6766, 0.8332], ["Zr", 0.1482, 0.9397, 0.752], ["Zr", 0.9473, 0.3826, 0.8658], ["Zr", 0.0533, 0.6962, 0.9317], ["Zr", 0.0217, 0.6784, 0.6959], ["Si", 0.3607, 0.8033, 0.8841], ["O", 0.6543, 0.8117, 0.9615], ["Zr", 0.4837, 0.6756, 0.6881], ["N", 0.1831, 0.8731, 0.9613], ["O", 0.6557, 0.0333, 0.8404], ["O", 0.3993, 0.1552, 0.8525], ["Zr", 0.1472, 0.1269, 0.6915], ["Zr", 0.5582, 0.1519, 0.8769], ["O", 0.8435, 0.1979, 0.9604], ["N", 0.2932, 0.1346, 0.7276], ["N", 0.8536, 0.2555, 0.7196], ["O", 0.1166, 0.5643, 0.8454], ["N", 0.8775, 0.0135, 0.9069], ["N", 0.6565, 0.7162, 0.8996], ["O", 0.1619, 0.3225, 0.9627], ["Zr", 0.4752, 0.8564, 0.8116], ["N", 0.5062, 0.4992, 0.9615], ["N", 0.2276, 0.8237, 0.7276], ["O", 0.0731, 0.5445, 0.7273], ["O", 0.8387, 0.5396, 0.7226], ["N", 0.1139, 0.3892, 0.7758], ["O", 0.0985, 0.2299, 0.7232], ["O", 0.3687, 0.6549, 0.8906], ["O", 0.3975, 0.4314, 0.9065], ["O", 0.3143, 0.14, 0.6632], ["Zr", 0.694, 0.0318, 0.7506], ["N", 0.2672, 0.7235, 0.7923], ["O", 0.9444, 0.544, 0.7935], ["Si", 0.3369, 0.9529, 0.9386], ["O", 0.8596, 0.6856, 0.9622], ["N", 0.0121, 0.5091, 0.6663], ["Si", 0.7043, 0.1668, 0.8142], ["O", 0.4193, 0.105, 0.9167], ["N", 0.8384, 0.6673, 0.6676], ["O", 0.3391, 0.6627, 0.962], ["O", 0.4751, 0.987, 0.9616], ["O", 0.0414, 0.339, 0.9013], ["O", 0.7006, 0.3568, 0.7709], ["Zr", 0.064, 0.3835, 0.6953], ["Zr", 0.587, 0.6638, 0.7599], ["Zr", 0.0024, 0.1966, 0.9333], ["O", 0.985, 0.506, 0.9608], ["N", 0.7328, 0.3062, 0.8381], ["Zr", 0.0886, 0.7113, 0.8183], ["O", 0.033, 0.8392, 0.7937], ["O", 0.1781, 0.8383, 0.6637], ["N", 0.6538, 0.8641, 0.7847], ["O", 0.4839, 0.764, 0.731], ["O", 0.6188, 0.5137, 0.8495], ["O", 0.5044, 0.5067, 0.6647], ["Zr", 0.7225, 0.477, 0.8103], ["O", 0.4948, 0.4336, 0.7409], ["O", 0.7929, 0.9624, 0.7246], ["Zr", 0.4667, 0.3233, 0.9345], ["O", 0.4845, 0.339, 0.7979], ["Zr", 0.7191, 0.9253, 0.8773], ["Zr", 0.8033, 0.3509, 0.9304], ["N", 0.6549, 0.8273, 0.664], ["Zr", 0.4921, 0.2121, 0.7553], ["Zr", 0.2735, 0.6703, 0.7464], ["Zr", 0.3551, 0.9964, 0.6961], ["Zr", 0.2303, 0.5087, 0.8144], ["Zr", 0.6636, 0.4904, 0.6969], ["O", 0.311, 0.0697, 0.7847], ["O", 0.9443, 0.7734, 0.9063], ["Zr", 0.6784, 0.189, 0.6901], ["O", 0.384, 0.5553, 0.7761], ["N", 0.9184, 0.5159, 0.9003], ["Zr", 0.8321, 0.8393, 0.9339], ["O", 0.8205, 0.8826, 0.8439], ["O", 0.5558, 0.075, 0.793], ["O", 0.3339, 0.1789, 0.9649], ["O", 0.9818, 0.9961, 0.6602], ["O", 0.5294, 0.9379, 0.891], ["N", 0.0567, 0.1057, 0.7952], ["N", 0.149, 0.3004, 0.6644], ["Zr", 0.7854, 0.5952, 0.8824], ["O", 0.6817, 0.3504, 0.6611], ["O", 0.6524, 0.3349, 0.9625], ["Zr", 0.8984, 0.4013, 0.7547], ["Zr", 0.4576, 0.5397, 0.8654], ["O", 0.2843, 0.5033, 0.7169], ["Zr", 0.8641, 0.8893, 0.8017], ["Zr", 0.4708, 0.6314, 0.9341], ["O", 0.5719, 0.2843, 0.7099], ["Zr", 0.2767, 0.356, 0.7478], ["O", 0.0227, 0.3002, 0.8317], ["O", 0.7387, 0.6612, 0.7877], ["O", 0.8932, 0.6359, 0.8431], ["O", 0.333, 0.8449, 0.8494], ["O", 0.3309, 0.6666, 0.6615], ["O", 0.6587, 0.671, 0.7149], ["Si", 0.0038, 0.2324, 0.7965], ["O", 0.3041, 0.3842, 0.8374], ["N", 0.5082, 0.0174, 0.6648], ["N", 0.0236, 0.9007, 0.714], ["N", 0.5375, 0.0588, 0.7286], ["Zr", 0.3071, 0.1961, 0.8185], ["N", 0.8307, 0.1903, 0.7868], ["O", 0.6343, 0.3679, 0.9027], ["Zr", 0.8295, 0.8501, 0.6924], ["N", 0.258, 0.8152, 0.9116], ["O", 0.9846, 0.0116, 0.9626], ["O", 0.7613, 0.2108, 0.8957]]}, "structure_after_r2scan": {"lattice_angstrom": [[9.228, 5.328, 0.0], [-9.228, 5.328, 0.0], [0.0, 0.0, 43.841]], "sites_fractional": [["Si", 0.0008, 0.5026, 0.6274], ["Si", 0.1688, 0.8331, 0.6256], ["Si", 0.998, 0.999, 0.6232], ["Si", 0.1648, 0.3266, 0.6263], ["Si", 0.3304, 0.6656, 0.6244], ["Si", 0.3302, 0.1603, 0.6257], ["Si", 0.4993, 0.5003, 0.6265], ["Si", 0.6615, 0.8311, 0.6258], ["Si", 0.4995, 0.9988, 0.6266], ["Si", 0.6704, 0.339, 0.6247], ["Si", 0.8338, 0.6664, 0.6282], ["Si", 0.8349, 0.1674, 0.6167], ["C", 0.1652, 0.6662, 0.6107], ["C", 0.3342, 0.9987, 0.6108], ["C", 0.1665, 0.1636, 0.6103], ["C", 0.3317, 0.4973, 0.6116], ["C", 0.4982, 0.8333, 0.6106], ["C", 0.4981, 0.3317, 0.6123], ["C", 0.6669, 0.6659, 0.6117], ["C", 0.8303, 0.998, 0.6099], ["C", 0.6668, 0.168, 0.6112], ["C", 0.8356, 0.5027, 0.6111], ["C", 0.0, 0.8322, 0.6116], ["C", 0.0018, 0.3355, 0.6109], ["Si", 0.166, 0.6668, 0.568], ["Si", 0.333, 0.999, 0.568], ["Si", 0.1674, 0.1662, 0.5676], ["Si", 0.3334, 0.4992, 0.5683], ["Si", 0.4991, 0.833, 0.5679], ["Si", 0.4994, 0.3336, 0.5684], ["Si", 0.6664, 0.666, 0.5685], ["Si", 0.8324, 0.9987, 0.5666], ["Si", 0.6661, 0.1668, 0.567], ["Si", 0.8342, 0.5016, 0.5683], ["Si", 0.0002, 0.8324, 0.5683], ["Si", 0.0011, 0.3349, 0.5672], ["C", 0.1667, 0.5, 0.5534], ["C", 0.3333, 0.8333, 0.5534], ["C", 0.1667, 1.0, 0.5534], ["C", 0.3333, 0.3333, 0.5534], ["C", 0.5, 0.6667, 0.5534], ["C", 0.5, 0.1667, 0.5534], ["C", 0.6667, 0.5, 0.5534], ["C", 0.8333, 0.8333, 0.5534], ["C", 0.6667, 1.0, 0.5534], ["C", 0.8333, 0.3333, 0.5534], ["C", 0.0, 0.6667, 0.5534], ["C", 0.0, 0.1667, 0.5534], ["Si", 0.1667, 0.5, 0.5102], ["Si", 0.3333, 0.8333, 0.5102], ["Si", 0.1667, 1.0, 0.5102], ["Si", 0.3333, 0.3333, 0.5102], ["Si", 0.5, 0.6667, 0.5102], ["Si", 0.5, 0.1667, 0.5102], ["Si", 0.6667, 0.5, 0.5102], ["Si", 0.8333, 0.8333, 0.5102], ["Si", 0.6667, 1.0, 0.5102], ["Si", 0.8333, 0.3333, 0.5102], ["Si", 0.0, 0.6667, 0.5102], ["Si", 0.0, 0.1667, 0.5102], ["C", 0.1667, 0.6667, 0.4958], ["C", 0.3333, 0.0, 0.4958], ["C", 0.1667, 0.1667, 0.4958], ["C", 0.3333, 0.5, 0.4958], ["C", 0.5, 0.8333, 0.4958], ["C", 0.5, 0.3333, 0.4958], ["C", 0.6667, 0.6667, 0.4958], ["C", 0.8333, 0.0, 0.4958], ["C", 0.6667, 0.1667, 0.4958], ["C", 0.8333, 0.5, 0.4958], ["C", 0.0, 0.8333, 0.4958], ["C", 0.0, 0.3333, 0.4958], ["Si", 0.1667, 0.6667, 0.4528], ["Si", 0.3333, 0.0, 0.4528], ["Si", 0.1667, 0.1667, 0.4528], ["Si", 0.3333, 0.5, 0.4528], ["Si", 0.5, 0.8333, 0.4528], ["Si", 0.5, 0.3333, 0.4528], ["Si", 0.6667, 0.6667, 0.4528], ["Si", 0.8333, 0.0, 0.4528], ["Si", 0.6667, 0.1667, 0.4528], ["Si", 0.8333, 0.5, 0.4528], ["Si", 0.0, 0.8333, 0.4528], ["Si", 0.0, 0.3333, 0.4528], ["C", 1.0, 0.5, 0.4386], ["C", 0.1667, 0.8333, 0.4386], ["C", 0.0, 0.0, 0.4386], ["C", 0.1667, 0.3333, 0.4386], ["C", 0.3333, 0.6667, 0.4386], ["C", 0.3333, 0.1667, 0.4386], ["C", 0.5, 0.5, 0.4386], ["C", 0.6667, 0.8333, 0.4386], ["C", 0.5, 1.0, 0.4386], ["C", 0.6667, 0.3333, 0.4386], ["C", 0.8333, 0.6667, 0.4386], ["C", 0.8333, 0.1667, 0.4386], ["Si", 1.0, 0.5, 0.3954], ["Si", 0.1667, 0.8333, 0.3954], ["Si", 0.0, 0.0, 0.3954], ["Si", 0.1667, 0.3333, 0.3954], ["Si", 0.3333, 0.6667, 0.3954], ["Si", 0.3333, 0.1667, 0.3954], ["Si", 0.5, 0.5, 0.3954], ["Si", 0.6667, 0.8333, 0.3954], ["Si", 0.5, 1.0, 0.3954], ["Si", 0.6667, 0.3333, 0.3954], ["Si", 0.8333, 0.6667, 0.3954], ["Si", 0.8333, 0.1667, 0.3954], ["C", 0.1667, 0.6667, 0.381], ["C", 0.3333, 0.0, 0.381], ["C", 0.1667, 0.1667, 0.381], ["C", 0.3333, 0.5, 0.381], ["C", 0.5, 0.8333, 0.381], ["C", 0.5, 0.3333, 0.381], ["C", 0.6667, 0.6667, 0.381], ["C", 0.8333, 0.0, 0.381], ["C", 0.6667, 0.1667, 0.381], ["C", 0.8333, 0.5, 0.381], ["C", 0.0, 0.8333, 0.381], ["C", 0.0, 0.3333, 0.381], ["H", 0.1667, 0.6667, 0.3566], ["H", 0.3333, 0.0, 0.3566], ["H", 0.1667, 0.1667, 0.3566], ["H", 0.3333, 0.5, 0.3566], ["H", 0.5, 0.8333, 0.3566], ["H", 0.5, 0.3333, 0.3566], ["H", 0.6667, 0.6667, 0.3566], ["H", 0.8333, 0.0, 0.3566], ["H", 0.6667, 0.1667, 0.3566], ["H", 0.8333, 0.5, 0.3566], ["H", 0.0, 0.8333, 0.3566], ["H", 0.0, 0.3333, 0.3566], ["Si", 0.999, 0.5007, 0.9992], ["Si", 0.1699, 0.8423, 0.9996], ["Si", 0.9993, 0.0011, 0.0006], ["Si", 0.1693, 0.3331, 0.0002], ["Si", 0.3328, 0.6644, 0.9995], ["Si", 0.3324, 0.1672, 0.0015], ["Si", 0.5024, 0.4993, 0.0003], ["Si", 0.6631, 0.8289, 0.9995], ["Si", 0.4947, 0.9961, 0.9993], ["Si", 0.6639, 0.3329, 0.0003], ["Si", 0.8378, 0.6685, 1.0], ["Si", 0.8342, 0.17, 0.9993], ["C", 0.1661, 0.6684, 0.0128], ["C", 0.3354, 0.0025, 0.0154], ["C", 0.1652, 0.1658, 0.015], ["C", 0.3343, 0.4997, 0.0145], ["C", 0.4992, 0.8323, 0.0138], ["C", 0.5003, 0.3331, 0.0152], ["C", 0.6696, 0.6672, 0.0142], ["C", 0.8301, 0.0003, 0.0131], ["C", 0.6652, 0.1651, 0.0128], ["C", 0.8325, 0.4991, 0.0139], ["C", 0.0008, 0.8357, 0.0146], ["C", 0.001, 0.335, 0.0136], ["Si", 0.1664, 0.6667, 0.0567], ["Si", 0.3336, 0.0002, 0.0577], ["Si", 0.1663, 0.1662, 0.0576], ["Si", 0.3334, 0.4998, 0.0573], ["Si", 0.4998, 0.833, 0.0571], ["Si", 0.5002, 0.3333, 0.0577], ["Si", 0.6673, 0.6667, 0.0573], ["Si", 0.8323, 0.9999, 0.057], ["Si", 0.6661, 0.166, 0.0569], ["Si", 0.833, 0.4999, 0.0572], ["Si", 0.0003, 0.8339, 0.0574], ["Si", 0.0002, 0.3338, 0.0571], ["C", 0.1667, 0.5, 0.0717], ["C", 0.3333, 0.8333, 0.0717], ["C", 0.1667, 1.0, 0.0717], ["C", 0.3333, 0.3333, 0.0717], ["C", 0.5, 0.6667, 0.0717], ["C", 0.5, 0.1667, 0.0717], ["C", 0.6667, 0.5, 0.0717], ["C", 0.8333, 0.8333, 0.0717], ["C", 0.6667, 1.0, 0.0717], ["C", 0.8333, 0.3333, 0.0717], ["C", 0.0, 0.6667, 0.0717], ["C", 0.0, 0.1667, 0.0717], ["Si", 0.1667, 0.5, 0.1149], ["Si", 0.3333, 0.8333, 0.1149], ["Si", 0.1667, 1.0, 0.1149], ["Si", 0.3333, 0.3333, 0.1149], ["Si", 0.5, 0.6667, 0.1149], ["Si", 0.5, 0.1667, 0.1149], ["Si", 0.6667, 0.5, 0.1149], ["Si", 0.8333, 0.8333, 0.1149], ["Si", 0.6667, 1.0, 0.1149], ["Si", 0.8333, 0.3333, 0.1149], ["Si", 0.0, 0.6667, 0.1149], ["Si", 0.0, 0.1667, 0.1149], ["C", 0.1667, 0.6667, 0.1292], ["C", 0.3333, 0.0, 0.1292], ["C", 0.1667, 0.1667, 0.1292], ["C", 0.3333, 0.5, 0.1292], ["C", 0.5, 0.8333, 0.1292], ["C", 0.5, 0.3333, 0.1292], ["C", 0.6667, 0.6667, 0.1292], ["C", 0.8333, 0.0, 0.1292], ["C", 0.6667, 0.1667, 0.1292], ["C", 0.8333, 0.5, 0.1292], ["C", 0.0, 0.8333, 0.1292], ["C", 0.0, 0.3333, 0.1292], ["Si", 0.1667, 0.6667, 0.1723], ["Si", 0.3333, 0.0, 0.1723], ["Si", 0.1667, 0.1667, 0.1723], ["Si", 0.3333, 0.5, 0.1723], ["Si", 0.5, 0.8333, 0.1723], ["Si", 0.5, 0.3333, 0.1723], ["Si", 0.6667, 0.6667, 0.1723], ["Si", 0.8333, 0.0, 0.1723], ["Si", 0.6667, 0.1667, 0.1723], ["Si", 0.8333, 0.5, 0.1723], ["Si", 0.0, 0.8333, 0.1723], ["Si", 0.0, 0.3333, 0.1723], ["C", 1.0, 0.5, 0.1865], ["C", 0.1667, 0.8333, 0.1865], ["C", 0.0, 0.0, 0.1865], ["C", 0.1667, 0.3333, 0.1865], ["C", 0.3333, 0.6667, 0.1865], ["C", 0.3333, 0.1667, 0.1865], ["C", 0.5, 0.5, 0.1865], ["C", 0.6667, 0.8333, 0.1865], ["C", 0.5, 1.0, 0.1865], ["C", 0.6667, 0.3333, 0.1865], ["C", 0.8333, 0.6667, 0.1865], ["C", 0.8333, 0.1667, 0.1865], ["Si", 1.0, 0.5, 0.2297], ["Si", 0.1667, 0.8333, 0.2297], ["Si", 0.0, 0.0, 0.2297], ["Si", 0.1667, 0.3333, 0.2297], ["Si", 0.3333, 0.6667, 0.2297], ["Si", 0.3333, 0.1667, 0.2297], ["Si", 0.5, 0.5, 0.2297], ["Si", 0.6667, 0.8333, 0.2297], ["Si", 0.5, 1.0, 0.2297], ["Si", 0.6667, 0.3333, 0.2297], ["Si", 0.8333, 0.6667, 0.2297], ["Si", 0.8333, 0.1667, 0.2297], ["C", 0.1667, 0.6667, 0.2441], ["C", 0.3333, 0.0, 0.2441], ["C", 0.1667, 0.1667, 0.2441], ["C", 0.3333, 0.5, 0.2441], ["C", 0.5, 0.8333, 0.2441], ["C", 0.5, 0.3333, 0.2441], ["C", 0.6667, 0.6667, 0.2441], ["C", 0.8333, 0.0, 0.2441], ["C", 0.6667, 0.1667, 0.2441], ["C", 0.8333, 0.5, 0.2441], ["C", 0.0, 0.8333, 0.2441], ["C", 0.0, 0.3333, 0.2441], ["H", 0.1667, 0.6667, 0.2685], ["H", 0.3333, 0.0, 0.2685], ["H", 0.1667, 0.1667, 0.2685], ["H", 0.3333, 0.5, 0.2685], ["H", 0.5, 0.8333, 0.2685], ["H", 0.5, 0.3333, 0.2685], ["H", 0.6667, 0.6667, 0.2685], ["H", 0.8333, 0.0, 0.2685], ["H", 0.6667, 0.1667, 0.2685], ["H", 0.8333, 0.5, 0.2685], ["H", 0.0, 0.8333, 0.2685], ["H", 0.0, 0.3333, 0.2685], ["O", 0.45, 0.6668, 0.8335], ["Zr", 0.1466, 0.939, 0.7525], ["Zr", 0.9441, 0.3709, 0.8653], ["Zr", 0.0536, 0.6879, 0.9318], ["Zr", 0.0196, 0.673, 0.696], ["Si", 0.3612, 0.7936, 0.8851], ["O", 0.6552, 0.8073, 0.9615], ["Zr", 0.4859, 0.6794, 0.6884], ["N", 0.1817, 0.8659, 0.9612], ["O", 0.6526, 0.0268, 0.8407], ["O", 0.3982, 0.1439, 0.8523], ["Zr", 0.1462, 0.1259, 0.6919], ["Zr", 0.5558, 0.1415, 0.8775], ["O", 0.8465, 0.1899, 0.9606], ["N", 0.2898, 0.1384, 0.7292], ["N", 0.8553, 0.252, 0.7178], ["O", 0.1124, 0.5513, 0.8445], ["N", 0.884, 0.0075, 0.9071], ["N", 0.6592, 0.7117, 0.8997], ["O", 0.1657, 0.3216, 0.9631], ["Zr", 0.4724, 0.8484, 0.8132], ["N", 0.508, 0.4941, 0.9614], ["N", 0.2249, 0.821, 0.7276], ["O", 0.0715, 0.5399, 0.7281], ["O", 0.8359, 0.5358, 0.7217], ["N", 0.1144, 0.3772, 0.7764], ["O", 0.0995, 0.2325, 0.7225], ["O", 0.3675, 0.6443, 0.8912], ["O", 0.4011, 0.4234, 0.9065], ["O", 0.312, 0.1369, 0.6635], ["Zr", 0.6867, 0.0152, 0.7515], ["N", 0.2673, 0.7154, 0.7927], ["O", 0.9434, 0.5356, 0.7926], ["Si", 0.3363, 0.9459, 0.939], ["O", 0.8611, 0.681, 0.9625], ["N", 0.011, 0.5073, 0.6663], ["Si", 0.7033, 0.1586, 0.8141], ["O", 0.4175, 0.0956, 0.9165], ["N", 0.8375, 0.666, 0.6679], ["O", 0.3416, 0.6587, 0.9624], ["O", 0.4752, 0.9826, 0.9619], ["O", 0.0254, 0.3317, 0.9043], ["O", 0.7014, 0.3483, 0.7704], ["Zr", 0.0679, 0.3855, 0.6953], ["Zr", 0.5873, 0.6581, 0.7598], ["Zr", 0.0083, 0.1881, 0.9344], ["O", 0.9854, 0.4997, 0.961], ["N", 0.7358, 0.3003, 0.8374], ["Zr", 0.0859, 0.7014, 0.8176], ["O", 0.0314, 0.8303, 0.7931], ["O", 0.1779, 0.834, 0.6634], ["N", 0.6504, 0.8544, 0.7862], ["O", 0.4864, 0.7671, 0.7318], ["O", 0.6186, 0.5038, 0.8497], ["O", 0.504, 0.5075, 0.6647], ["Zr", 0.7208, 0.4692, 0.81], ["O", 0.4989, 0.4342, 0.7413], ["O", 0.794, 0.9459, 0.7283], ["Zr", 0.4728, 0.3183, 0.9348], ["O", 0.4854, 0.3303, 0.7981], ["Zr", 0.7242, 0.9241, 0.8777], ["Zr", 0.8096, 0.3402, 0.93], ["N", 0.6588, 0.8311, 0.6645], ["Zr", 0.4898, 0.2056, 0.7563], ["Zr", 0.2739, 0.6698, 0.7467], ["Zr", 0.3476, 0.9904, 0.6952], ["Zr", 0.2323, 0.5003, 0.8145], ["Zr", 0.6585, 0.4857, 0.697], ["O", 0.3101, 0.0617, 0.7851], ["O", 0.9453, 0.7651, 0.9065], ["Zr", 0.6694, 0.1859, 0.6926], ["O", 0.384, 0.55, 0.7758], ["N", 0.9183, 0.5086, 0.8998], ["Zr", 0.8333, 0.8314, 0.9341], ["O", 0.822, 0.8769, 0.8445], ["O", 0.5553, 0.0662, 0.7926], ["O", 0.3352, 0.1729, 0.9645], ["O", 0.9786, 0.9971, 0.6603], ["O", 0.5296, 0.9276, 0.8917], ["N", 0.0532, 0.0929, 0.7953], ["N", 0.1448, 0.2982, 0.6642], ["Zr", 0.7874, 0.5887, 0.882], ["O", 0.681, 0.3472, 0.6618], ["O", 0.6584, 0.3303, 0.9621], ["Zr", 0.8984, 0.3899, 0.7554], ["Zr", 0.4596, 0.5325, 0.8657], ["O", 0.2886, 0.5055, 0.7168], ["Zr", 0.862, 0.8805, 0.8021], ["Zr", 0.4711, 0.6264, 0.9346], ["O", 0.5593, 0.2774, 0.71], ["Zr", 0.2788, 0.3538, 0.7475], ["O", 0.0184, 0.2836, 0.8325], ["O", 0.737, 0.6527, 0.7874], ["O", 0.8928, 0.6291, 0.8425], ["O", 0.3319, 0.8335, 0.8505], ["O", 0.3321, 0.665, 0.6616], ["O", 0.6557, 0.6677, 0.7142], ["Si", 0.0023, 0.2207, 0.7968], ["O", 0.3054, 0.3768, 0.8375], ["N", 0.5091, 0.0157, 0.6652], ["N", 0.0314, 0.9038, 0.7122], ["N", 0.5356, 0.055, 0.7287], ["Zr", 0.3066, 0.1879, 0.8191], ["N", 0.8296, 0.1807, 0.7865], ["O", 0.6355, 0.3558, 0.9024], ["Zr", 0.8323, 0.847, 0.6924], ["N", 0.2597, 0.8069, 0.9125], ["O", 0.985, 0.0048, 0.963], ["O", 0.7579, 0.197, 0.8947]]}, "definitions": "The barrier for holes is the channel's valence edge less the insulator's, and that for electrons is the insulator's conduction edge less the channel's. By our own rule, the glass's valence edge passes over one filled level for every 20 anions, which in oxides usually puts it 0.2 to 0.7 eV under the highest, and with nitrogen can put it further. Its conduction edge passes over up to as many empty levels that are spread over fewer than ten atoms.", "run_times": ["r²SCAN and HSE06 on the channel's crystal (8 atoms): 8 s on 16 vCPUs (Intel Xeon).", "melt, quench and vibrations of the glass with PET-MAD, 6 runs (104 atoms): 946 to 2,155 s each on 4 vCPUs (AMD EPYC, Intel Xeon).", "r²SCAN relaxation of the glass in the DFT code, 6 runs (104 atoms): 159 to 1,494 s each on 16 vCPUs (AMD EPYC, Intel Xeon).", "levels of the glass in the DFT code, once with HSE06 and twice with dielectric-dependent PBE0, 6 runs (104 atoms): 212 to 431 s each on 16 vCPUs (AMD EPYC).", "melt and quench of the insulator on the channel with PET-MAD, 10 runs (277 atoms): 911 to 1,389 s each on 16 vCPUs (AMD EPYC, Intel Xeon).", "r²SCAN relaxation of the stack in the DFT code, 10 runs (373 atoms): 162 to 456 s each on 16 vCPUs (AMD EPYC, Intel Xeon)."]}